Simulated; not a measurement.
{"formula": "LaTiO2N", "space_group": "I2_12_12_1", "property": "relaxed structure and formation energy", "method": {"name": "r²SCAN", "program": "our DFT code", "known_error": "On oxides and halides in our tests, it missed measured formation enthalpies by 0.07 eV per atom and volumes by 1% on average. Its competing phases and elements may have used any of our builds. Put on one zero, their energies agreed within 0.13 meV per atom in nine of ten, but about one magnetic run in fifty ended in another state."}, "notes": ["The hull is built from a list of measured and predicted phases of these elements, in the same method. Most of those were relaxed by a learned potential and then loosely by DFT, which in a few left the potential's cell as it was.", "In our tests the cohesive energies of 22 transition metals missed by 0.4 eV per atom on average, and a compound carries its elements' errors in proportion.", "A label such as O1 counts that element's sites, in the structure's order.", "The relaxed crystal is itself among the listed phases, one from the Materials Project.", "The gap in r²SCAN is typically 20 to 30% too narrow, by our tests."], "caution": "Some of these results are doubtful; see the notes after them.", "values": {"formation_energy_eV_per_atom": -2.993, "energy_above_hull_meV_per_atom": 0, "cohesive_energy_eV_per_atom": 6.81, "band_gap_eV": 1.6, "gap_is_direct": false, "least_direct_gap_eV": 1.65, "density_g_per_cm3": 6.29, "volume_Å3_per_atom": 12.29, "magnetic_order": "none", "dimensions_of_bonding": 3, "is_polar": false, "nearest_neighbours_Å": {"Ti–N": 1.93, "Ti–O": 1.99, "La–O": 2.45}, "neighbours": {"La": "7 O (3 at 2.45 to 2.53 and 4 at 2.84 to 3.05 Å) and 4 N (2 at 2.58 and 2 at 3.00 Å) [1 more O at 3.18 Å]", "Ti": "2 N at 1.93 Å and 4 O (2 at 1.99 and 2 at 2.10 Å) [TiN₂O₄ octahedron, angles 86 to 96°]", "O1": "2 Ti at 1.99 Å (156° apart) and 3 La (1 at 2.45 and 2 at 2.84 Å)", "O2": "2 Ti at 2.10 Å (161° apart) and 4 La (2 at 2.53 and 2 at 3.05 Å)", "N": "2 Ti at 1.93 Å (164° apart) and 4 La (2 at 2.58 and 2 at 3.00 Å)"}, "shortest_distances_of_other_pairs_Å": {"La–Ti": 3.32, "Ti–Ti": 3.82, "La–La": 3.89}, "lowest_mixture_of_other_formulas": [{"formula": "La2TiO5", "space_group": "Pnma", "share_of_atoms": 0.4, "formation_energy_eV_per_atom": -3.678, "structure_is_from": "the Materials Project"}, {"formula": "Ti8N9", "space_group": "P-1", "share_of_atoms": 0.319, "formation_energy_eV_per_atom": -1.872, "structure_is_from": "our own calculations"}, {"formula": "La2O3", "space_group": "P-3m1", "share_of_atoms": 0.25, "formation_energy_eV_per_atom": -3.683, "structure_is_from": "the Materials Project"}, {"formula": "N2", "space_group": "Pa-3", "share_of_atoms": 0.031, "formation_energy_eV_per_atom": -0.016, "structure_is_from": "the Materials Project"}], "energy_above_that_mixture_meV_per_atom": -4}, "structure": {"cell": {"a": 5.614, "b": 5.629, "c": 7.778}, "sites": [["La", "4b", 0.25, 0.0072, 0], ["Ti", "4a", 0.7302, 0, 0.25], ["O", "4b", 0.25, 0.5727, 0], ["O", "4c", 0, 0.25, 0.2062], ["N", "4c", 0, 0.25, 0.7849]], "relaxed_in": "r²SCAN", "before_relaxation": {"source": "a calculated one from the Materials Project", "space_group": "I2_12_12_1", "cell": {"a": 5.642, "b": 5.66, "c": 7.822}, "sites": [["La", "4b", 0.25, 0.009, 0], ["Ti", "4a", 0.7297, 0, 0.25], ["O", "4b", 0.25, 0.58, 0], ["O", "4c", 0, 0.25, 0.2027], ["N", "4c", 0, 0.25, 0.7888]]}}, "repeats": [{"of": "relaxation and ground state", "report": ["VASP relaxed LaTiO₂N again in r²SCAN, from our DFT code's structure but with its own starting spins, with VASP's own PAW files and energies of the elements. Our DFT code's values are in brackets.", "It has space group I2_12_12_1, with a = 5.613 Å (5.614 Å), b = 5.627 Å (5.629 Å), c = 7.777 Å (7.778 Å), and no atom shifted by more than 0.002 Å within the cell.", "Formation energy: −3.005 eV per atom (−2.993).", "Volume: 12.28 Å³ per atom (12.29).", "Gap: 1.60 eV (1.60)."], "run_times": {"this_calculation": ["The learned potential PET-OMat, finite-difference Hessian to precondition DFT's relaxation (10 atoms): 14 s on 4 vCPUs (AMD EPYC)."]}}], "notes_on_the_results": {"notes": ["A learned potential took the relaxation's first steps, and DFT finished it. Its relaxation looked for no distortion of lower symmetry, except any that an order of spins or orbitals brings. A separate calculation of its harmonic phonons, in the same method, gave an imaginary mode. That may mean that the crystal would distort at 0 K. These values are for the structure as given.", "Through its 7 O and 4 N, La shares faces with 4 La and 6 Ti, edges with 2 La and 2 Ti, and corners with 10 La. Through its 4 O and 2 N, Ti shares faces with 6 La, edges with 2 La, and corners with 6 Ti (Ti–N/O–Ti 156 to 164°).", "The formation energy is relative to double hcp La, ω-Ti (lower in r²SCAN than its usual form), O₂ molecules and N₂ molecules.", "Another structure of this formula, one from the Materials Project in space group P1, lies 2 meV per atom above the crystal, which counts as a tie, and has nearly the same volume.", "No moments survive from a start with parallel spins.", "The band gap is indirect, from a point near k = (0, 0, 0.66) to Γ. The least direct gap lies at a point near k = (0, 0, 0.33). Here k is in the reciprocal axes of the conventional cell."]}, "run_times": {"relaxation_and_ground_state": ["Our DFT code, r²SCAN single point, 2 runs (10 atoms): 7 s (4×4×4 k-mesh, spin-polarised) and 9 s (300 k-points) on 4 vCPUs (AMD EPYC).", "Our DFT code, r²SCAN relaxation (10 atoms, 4×4×4 k-mesh, 7 steps): 9 s on 4 vCPUs (AMD EPYC).", "Our DFT code, r²SCAN single point with band energies, 4 runs (10 atoms, 4×4×4 k-mesh): from 6 s (bands at 24 k-points) to 14 s (bands at 34 k-points) on 4 vCPUs (AMD EPYC), summing to 39 s.", "Together these used 4.3 vCPU-minutes."]}}